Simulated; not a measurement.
{"formula": "CoIrTe4", "space_group": "P2/m", "property": "Bader charges", "method": {"name": "r²SCAN+rVV10, with Bader's analysis of the density", "program": "our DFT code", "known_error": "In our tests on over 100 crystals, our DFT code's and VASP's mean charges of an element differed by 0.01 e in the median, and by about 0.3 e at most, in perchlorates, where our DFT code's match a calculation with all the electrons."}, "notes": ["Sites are numbered by element in the order of the structure's list, and are given only where an element's atoms differ by 0.05 e or more.", "A Bader charge is not an oxidation state: in a salt it's usually smaller, and in an alloy it also counts how the atoms share the space.", "Our own script averages the atoms' charges, and gives any maximum of the density on a bond between two like atoms of a non-metal or metalloid to those atoms.", "Electrons between the atoms, as in an electride, count as an atom's unless the density has a maximum there.", "The values leave out spin–orbit coupling."], "structure": {"cell": {"a": 5.494, "b": 3.856, "c": 6.653, "beta": 90.17}, "sites": [["Co", "1a", 0, 0, 0], ["Ir", "1f", 0, 0.5, 0.5], ["Te", "2m", 0.2513, 0, 0.6763], ["Te", "2n", 0.2389, 0.5, 0.1563]], "relaxed_in": "r²SCAN+rVV10", "starting_structure": "a calculated one from the Alexandria database"}, "values": {"mean_charges_e": {"Co": 0.11, "Ir": -0.43, "Te": 0.08}, "charges_of_unlike_sites_e": {"Te1": 0.12, "Te2": 0.04}, "mean_basin_volumes_Å3": {"Co": 12.3, "Ir": 20.1, "Te": 27.1}}, "ground_state": {"method": "r²SCAN+rVV10", "program": "our DFT code", "energy_above_hull_meV_per_atom": 41, "magnetic_order": "none"}, "run_times": {"this_property": ["Our DFT code, r²SCAN+rVV10 single point with Bader charges (6 atoms, 630 k-points): 14 s on 16 vCPUs (AMD EPYC)."]}}